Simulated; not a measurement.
{"formula": "GaCrV3Se8", "space_group": "R3m", "property": "effective masses", "method": {"name": "r²SCAN without spin–orbit coupling or phonons, as the bare bands' conductivity masses, averaged over each edge's carriers at 300 K", "program": "The DFT code and BoltzTraP2 26.3.1", "known_error": "We have no test on magnets, whose masses depend strongly on the functional."}, "notes": ["A carrier's mass is the harmonic mean over directions.", "The distance to the next band is the least at one k-point, among the states within 0.1 eV of the edge.", "A density-of-states mass is that of one band with both spins which would hold as many carriers.", "The moments are held in their order, which a real crystal may have lost at 300 K. Another order, even of nearly the same energy, can halve or double a heavy mass.", "Coordinates of k are in the reciprocal axes of the conventional cell.", "The remaining notes are on the crystal's structure and ground state.", "r²SCAN can choose the wrong magnetic order, or give one to a crystal that really has none."], "caution": "Some of these results are doubtful; see the notes after them.", "values": {"electron_mass_mₑ": 0.42, "electron_masses_by_direction_mₑ": {"in the ab plane": 0.43, "along c": 0.39}, "electron_density_of_states_mass_mₑ": 0.21, "effective_density_of_conduction_states_at_300_K_per_cm3": 2.3e+18, "conduction_bottom_at": "Γ", "distance_to_the_next_conduction_band_of_its_spin_eV": 0.8, "distance_to_the_conduction_bottom_of_the_other_spin_eV": 0.11, "hole_mass_mₑ": 2.4, "hole_masses_by_direction_mₑ": {"in the ab plane": 2.3, "along c": 2.5}, "hole_density_of_states_mass_mₑ": 4.3, "effective_density_of_valence_states_at_300_K_per_cm3": 2.3e+20, "valence_top_at": "near k = (0, 0.19, 1.22)", "distance_to_the_next_valence_band_of_its_spin_eV": 0.0, "distance_to_the_valence_top_of_the_other_spin_eV": 0.34}, "structure": {"cell": {"a": 7.292, "c": 18.063}, "sites": [["Ga", "3a", 0, 0, 0], ["Cr", "3a", 0, 0, 0.3761], ["V", "9b", 0.1896, 0.8104, 0.2012], ["Se", "3a", 0, 0, 0.1347], ["Se", "3a", 0, 0, 0.6253], ["Se", "9b", 0.1641, 0.8359, 0.4531], ["Se", "9b", 0.178, 0.822, 0.9501]], "relaxed_in": "r²SCAN", "starting_structure": "a calculated one from the Alexandria database"}, "ground_state": {"method": "r²SCAN", "program": "dft", "energy_above_hull_meV_per_atom": 0, "magnetic_order": "ferromagnetic"}, "notes_on_the_results": {"notes": ["HSE06 puts the conduction bottom at zone-boundary point k = (0, 0, 1.5), so the electrons' masses may differ from these.", "HSE06 puts the valence top near k = (0, 0, 0.67), so the holes' masses may differ from these.", "The gap of these bands, 0.12 eV, is well under HSE06's, 0.58, but HSE06 can overstate the gaps of such compounds, so either may be the nearer.", "The real crystal may be a metal, without these band edges.", "The remaining notes are on the crystal's structure and ground state.", "Calculated moments can open a gap as narrow as this crystal's in one that is really a metal, as r²SCAN's do in TaSe₂, though a real gap may also be wider."]}, "run_times": {"this_property": ["r²SCAN single point with band energies, 7 runs (13 atoms, 200 k-points, spin-polarised): from 25 s (bands at 32 k-points) to 1.9 min (bands at 320 k-points) on 16 vCPUs (AMD EPYC), summing to 7.3 min.", "BoltzTraP2, band interpolation and Boltzmann transport (13 atoms, 9 bands, 463 irreducible k-points): 16 s on 4 vCPUs (AMD EPYC).", "Together these used 2.0 vCPU-hours."]}}